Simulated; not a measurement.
{"formula": "CuBr", "space_group": "F-43m", "property": "the optical frequencies, with the atoms that move in each", "method": {"name": "lattice dynamics at Γ, starting from the crystal as relaxed in PBEsol", "program": "our DFT code", "run_in": "PBEsol", "as_run": ["Our DFT code calculated the vibrations at Γ by perturbation theory in PBEsol, for the relaxed crystal."], "in_general": "The harmonic frequencies at the zone centre of the primitive cell are calculated in the ground state's own method and magnetic order, for a metal or an insulator. They leave out the longitudinal shift, anharmonicity and the rest of the zone, so they can't show that a crystal is stable. Against 15 or more crystals' measurements, r²SCAN's and HSE06's highest frequency was typically 2 or 3% off, more if soft. Our DFT code gives the force constants, or VASP the forces on displaced atoms, from which our own scripts take them. The scripts impose the crystal's symmetry and the acoustic sum rule, and find the modes."}, "notes": ["Our DFT code calculated the vibrations at Γ by perturbation theory in PBEsol, for the relaxed crystal."], "structure": {"cell": {"a": 5.585}, "sites": [["Cu", "4a", 0, 0, 0], ["Br", "4c", 0.25, 0.25, 0.25]], "relaxed_in": "PBEsol", "starting_structure": "a measured one from the Crystallography Open Database"}, "values": {"lowest_optical_vibration_at_Γ_in_cm⁻¹": 144, "highest_vibration_at_Γ_without_the_longitudinal_shift_in_cm⁻¹": 144}, "notes_on_the_results": {"notes": ["Optical vibrations at Γ in cm⁻¹: 144 (×3). Its kinetic energy is 56% Cu and 44% Br. In a polar crystal these are the transverse frequencies.", "Each element's frequency in cm⁻¹, if one of its atoms moved in every primitive cell, all in step, with the other atoms held, as a root mean square over sites and directions: Cu 107 and Br 96. That leaves out the forces between an atom and its own copies, the nearest 3.9 Å away, so an atom that moved alone could be far faster. The root mean square of all the frequencies at Γ, with the three acoustic ones as zero, is 102 cm⁻¹."]}, "run_times": {"this_calculation": ["Our DFT code, PBEsol DFPT Γ-point phonons with their ground state (2 atoms, 1,024 k-points): 35 s on 4 vCPUs (Intel Xeon)."]}}